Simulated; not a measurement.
{"formula": "BaSn(AsO4)2", "space_group": "C2/m", "property": "phonon spectrum", "method": {"name": "harmonic phonons by finite displacements in r²SCAN", "program": "Our DFT code for the forces and phonopy 4.13 for the interpolation, with our own scripts for the force constants and sums", "known_error": "In our tests of r²SCAN, 11 of 136 crystals with a measured structure had an imaginary mode, and in 7 crystals whose lowest mode was at 20i to 73i cm⁻¹, VASP's lay within 9 cm⁻¹ of it."}, "notes": ["The force constants are from frozen waves at 10 distinct wavevectors, on a superlattice that is at least 11 Å across.", "The LO–TO splitting is from Born charges and ε∞ found by perturbation theory in our DFT code with r²SCAN.", "The optical frequencies at Γ are without the shift of the longitudinal modes.", "The zone's boundary is listed only where a wave doubles the cell.", "The dispersion's lines are in the reciprocal axes of the conventional cell, and run from Γ up to the wave that doubles the primitive cell. A point with * is interpolated, which is least sure for the lowest branches, and can make a real mode imaginary. At ζ = 0 the longitudinal modes have their shift for that direction.", "A negative frequency is an imaginary one.", "Wavevectors q are in the reciprocal axes of the conventional cell.", "The values leave out spin–orbit coupling.", "The remaining notes are on the crystal's structure and ground state.", "The gap in r²SCAN is typically 20 to 30% too narrow, by our tests."], "caution": "Some of these results are doubtful; see the notes after them.", "values": {"has_imaginary_modes": true, "most_imaginary_frequency_cm-1": -27, "most_imaginary_at": "q = (1, 0, 1/2)", "highest_frequency_cm-1": 950, "optical_frequencies_at_gamma_cm-1": [41, 68, 110, 113, 131, 132, 161, 168, 177, 178, 225, 240, 256, 303, 307, 331, 342, 353, 379, 398, 417, 430, 455, 516, 537, 756, 773, 794, 819, 871, 880, 895, 926], "highest_longitudinal_frequency_at_gamma_cm-1": 950, "frequencies_at_zone_boundary_cm-1": {"q = (1, 0, 1/2)": [-27, 67, 84, 97, 108, 117, 129, 130, 137, 154, 166, 183, 198, 226, 228, 253, 258, 295, 325, 337, 357, 389, 431, 437, 446, 466, 497, 547, 756, 778, 840, 858, 877, 882, 886, 927], "q = (0, 0, 1/2)": [7, 43, 49, 54, 80, 96, 105, 116, 148, 157, 171, 184, 187, 230, 247, 249, 287, 319, 342, 346, 352, 378, 398, 423, 426, 458, 536, 563, 755, 774, 793, 824, 880, 881, 926, 941], "q = (1/2, 1/2, 0)": [13, 51, 71, 89, 112, 114, 129, 131, 164, 184, 186, 202, 212, 228, 251, 256, 264, 298, 315, 346, 363, 368, 401, 440, 460, 466, 502, 528, 780, 804, 819, 846, 877, 879, 894, 931], "q = (1, 0, 0)": [31, 53, 74, 97, 107, 113, 121, 137, 142, 155, 157, 184, 197, 228, 229, 263, 275, 279, 322, 345, 348, 390, 433, 436, 443, 463, 512, 538, 757, 777, 843, 856, 875, 877, 889, 933], "q = (1/2, 1/2, 1/2)": [55, 59, 68, 92, 105, 121, 125, 135, 157, 170, 188, 203, 212, 228, 252, 259, 271, 292, 313, 348, 361, 363, 401, 438, 449, 480, 507, 526, 780, 803, 824, 845, 871, 884, 891, 930]}, "dispersion_cm-1": {"(ζ, 0, 0)": {"ζ = 0": [0, 0, 0, 41, 77, 110, 113, 131, 134, 161, 168, 178, 184, 240, 253, 256, 303, 312, 338, 342, 353, 379, 398, 430, 455, 461, 517, 537, 756, 773, 794, 859, 871, 880, 926, 937], "ζ = 1/2": [30, 43, 60, 75, 87, 112, 126, 127, 132, 159, 167, 187, 195, 228, 231, 260, 281, 302, 333, 334, 363, 385, 414, 431, 454, 459, 511, 539, 756, 775, 819, 857, 873, 879, 907, 936], "ζ = 1": [31, 53, 74, 97, 107, 113, 121, 137, 142, 155, 157, 184, 197, 228, 229, 263, 275, 279, 322, 345, 348, 390, 433, 436, 443, 463, 512, 538, 757, 777, 843, 856, 875, 877, 889, 933]}, "(0, ζ, 0)": {"ζ = 0": [0, 0, 0, 64, 68, 110, 120, 131, 132, 161, 168, 177, 187, 225, 256, 287, 303, 307, 331, 353, 379, 381, 398, 417, 430, 455, 516, 537, 756, 794, 819, 871, 878, 880, 895, 926], "ζ = 1/2": [23, 56, 77, 88, 108, 121, 132, 136, 157, 169, 187, 199, 208, 229, 250, 258, 284, 292, 320, 331, 361, 374, 413, 432, 460, 465, 516, 517, 789, 794, 817, 861, 874, 881, 887, 930], "ζ = 1": [31, 53, 74, 97, 107, 113, 121, 137, 142, 155, 157, 184, 197, 228, 229, 263, 275, 279, 322, 345, 348, 390, 433, 436, 443, 463, 512, 538, 757, 777, 843, 856, 875, 877, 889, 933]}, "(0, 0, ζ)": {"ζ = 0": [0, 0, 0, 41, 68, 110, 113, 131, 159, 161, 168, 178, 178, 227, 240, 256, 303, 308, 342, 345, 353, 379, 398, 422, 430, 455, 537, 562, 756, 773, 794, 823, 880, 881, 926, 941], "ζ = 1/4*": [22, 26, 38, 49, 64, 104, 115, 121, 153, 158, 170, 181, 184, 228, 243, 253, 293, 316, 342, 345, 352, 379, 398, 423, 428, 457, 536, 563, 755, 774, 794, 824, 880, 881, 926, 941], "ζ = 1/2": [7, 43, 49, 54, 80, 96, 105, 116, 148, 157, 171, 184, 187, 230, 247, 249, 287, 319, 342, 346, 352, 378, 398, 423, 426, 458, 536, 563, 755, 774, 793, 824, 880, 881, 926, 941]}}, "density_of_states": {"bin_width_cm-1": 50, "percent_of_modes": [4, 8, 11, 11, 6, 8, 6, 6, 7, 4, 5, 0, 0, 0, 0, 5, 4, 9, 4], "percent_imaginary": 0.1}, "mean_frequency_cm-1": null, "zero_point_energy_meV_per_atom": null, "vibrational_entropy_J_per_K_mol_atoms": null, "isochoric_heat_capacity_J_per_K_mol_atoms": null}, "structure": {"cell": {"a": 8.316, "b": 5.51, "c": 7.994, "beta": 94.67}, "sites": [["Ba", "2a", 0, 0, 0], ["Sn", "2c", 0, 0, 0.5], ["As", "4i", 0.3735, 0, 0.7067], ["O", "4i", 0.2425, 0, 0.5352], ["O", "4i", 0.3092, 0, 0.8977], ["O", "8j", 0.0078, 0.249, 0.3077]], "relaxed_in": "r²SCAN", "starting_structure": "a calculated one, made by putting other elements into a structure from the Materials Project or the Crystallography Open Database and relaxing it with the learned potential PET-OMat"}, "ground_state": {"method": "r²SCAN", "program": "our DFT code", "energy_above_hull_meV_per_atom": 0, "magnetic_order": "none"}, "notes_on_the_results": {"notes": ["There are imaginary modes at 2 of the 10 wavevectors that were calculated. The lowest calculated mode is 27i cm⁻¹ at q = (1, 0, 1/2). It has 75% of its kinetic energy on Ba and 23% on O, and moves the atoms mostly along b. Ba moves furthest. So the crystal would distort at 0 K, unless zero-point motion prevents it. Heat can make such a structure stable, which harmonic phonons can't show.", "The sums over the modes don't count as values, since they need every mode to be real. With every imaginary mode, which is 0.1% of all, taken as a real one of the same size, the sums over the zone give a mean frequency of 387 cm⁻¹, a zero-point energy of 71.9 meV per atom, and at 298 K an entropy of 21.6 and a heat capacity of 18.3 J/(K·mol of atoms). The lowest gap in the spectrum runs from 390 to 398 cm⁻¹."]}, "run_times": {"this_property": ["Our DFT code, r²SCAN single point, 101 runs: from 10 s (12 atoms, 64 k-points) to 38 s (24 atoms, 32 k-points) on 4 vCPUs (AMD EPYC), summing to 43 min.", "Our DFT code, r²SCAN single point, 41 runs (48 atoms, 16 k-points): 15 to 28 s each on 16 vCPUs (AMD EPYC), summing to 14 min.", "Our DFT code, r²SCAN DFPT permittivity and Born charges with their ground state (12 atoms, 48 k-points, further k-points of its own for the field's response): 14 s on 16 vCPUs (AMD EPYC).", "phonopy, phonon spectrum and thermal properties from given force constants (12 atoms): 9 s on 4 vCPUs (Intel Xeon).", "phonopy, phonon density of states from given force constants (12 atoms): 5 s on 4 vCPUs (Intel Xeon).", "phonopy, phonon dispersion from given force constants (12 atoms): 1 s on 4 vCPUs (Intel Xeon).", "Together these used 6.7 vCPU-hours."]}}